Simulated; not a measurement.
{"formula": "PtGeS4", "space_group": "C2/m", "property": "spin–orbit splittings at the band edges", "method": {"name": "r²SCAN with spin–orbit coupling", "program": "dft", "known_error": "In our tests on 11 semiconductors with no atom heavier than tellurium, r²SCAN's split-off energies were typically 5% under the measured ones (in Carrier and Wei, arXiv:cond-mat/0403409), while its gaps are usually too narrow, and its spin splittings have had only one test against measurement (Sakano et al., arXiv:1205.3005)."}, "notes": ["The bands, and so the gap, were made self-consistent with spin–orbit coupling, with no atom moved.", "The crystal has an inversion, which with time reversal keeps every level twofold, so no band's spins are split.", "Coordinates of k are in the reciprocal axes of the conventional cell.", "The remaining notes are on the crystal's structure and ground state.", "The gap in r²SCAN+rVV10 is typically 20 to 30% too narrow, by our tests."], "values": {"r²SCAN_gap_without_the_coupling_eV": 1.35, "r²SCAN_gap_with_the_coupling_eV": 1.39, "valence_top_at": "zone-boundary point k = (1, 0, 0)", "conduction_bottom_at": "near k = (0.53, 0.22, 0.22)", "valence_spin_splitting_meV": 0, "valence_spin_splitting_coefficient_α_eV_Å": 0, "conduction_spin_splitting_meV": 0, "conduction_spin_splitting_coefficient_α_eV_Å": 0}, "structure": {"cell": {"a": 11.443, "b": 3.477, "c": 5.988, "beta": 100.33}, "sites": [["Pt", "2a", 0, 0, 0], ["Ge", "2d", 0, 0.5, 0.5], ["S", "4i", 0.1191, 0, 0.3687], ["S", "4i", 0.3859, 0, 0.1257]], "relaxed_in": "r²SCAN+rVV10", "starting_structure": "a calculated one from the Alexandria database"}, "ground_state": {"method": "r²SCAN+rVV10", "program": "dft", "energy_above_hull_meV_per_atom": 12, "magnetic_order": "none"}, "notes_on_the_results": {"notes": ["Without the coupling, neither edge is a threefold level that lies clear of the other bands, so no split-off energy is given."]}, "run_times": {"this_property": ["r²SCAN single point, 2 runs (6 atoms): 6 s (80 k-points) and 9 s (384 k-points) on 4 vCPUs (AMD EPYC).", "r²SCAN single point with band energies, 3 runs (6 atoms, 80 k-points): from 7 s (bands at 30 k-points) to 12 s (bands at 142 k-points) on 4 vCPUs (AMD EPYC), summing to 29 s.", "r²SCAN+SOC single point with band energies (6 atoms, 80 k-points, with a search for the band edges over many further k-points): 9 s on 16 vCPUs (AMD EPYC).", "Together these used 5.3 vCPU-minutes."]}}